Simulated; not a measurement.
{"formula": "Ba2CaMg3F12", "space_group": "R-3m", "property": "spin–orbit splittings at the band edges", "method": {"name": "r²SCAN with spin–orbit coupling", "program": "dft", "known_error": "In our tests on 11 semiconductors with no atom heavier than tellurium, r²SCAN's split-off energies were typically 5% under the measured ones (in Carrier and Wei, arXiv:cond-mat/0403409), while its gaps are usually too narrow, and its spin splittings have had only one test against measurement (Sakano et al., arXiv:1205.3005)."}, "notes": ["The bands, and so the gap, were made self-consistent with spin–orbit coupling, with no atom moved.", "The crystal has an inversion, which with time reversal keeps every level twofold, so no band's spins are split.", "Coordinates of k are in the reciprocal axes of the conventional cell.", "The remaining notes are on the crystal's structure and ground state.", "The gap of a halide in r²SCAN is typically 25 to 35% too narrow, by our tests."], "structure": {"cell": {"a": 7.183, "c": 16.701}, "sites": [["Ba", "6c", 0, 0, 0.3885], ["Ca", "3a", 0, 0, 0], ["Mg", "9d", 0.5, 0, 0.5], ["F", "18h", 0.1334, 0.8666, 0.1444], ["F", "18h", 0.1486, 0.8514, 0.7146]], "relaxed_in": "r²SCAN", "starting_structure": "a calculated one from the Alexandria database"}, "values": {"r²SCAN_gap_without_the_coupling_eV": 7.6, "r²SCAN_gap_with_the_coupling_eV": 7.6, "valence_top_at": "zone-boundary point k = (0.5, 0, 0.5)", "conduction_bottom_at": "Γ", "valence_spin_splitting_meV": 0, "valence_spin_splitting_coefficient_α_eV_Å": 0, "conduction_spin_splitting_meV": 0, "conduction_spin_splitting_coefficient_α_eV_Å": 0}, "ground_state": {"method": "r²SCAN", "program": "dft", "energy_above_hull_meV_per_atom": 88, "magnetic_order": "none"}, "notes_on_the_results": {"notes": ["Without the coupling, neither edge is a threefold level that lies clear of the other bands, so no split-off energy is given."]}, "run_times": {"this_property": ["r²SCAN+SOC single point with band energies (18 atoms, 50 k-points, with a search for the band edges over many further k-points): 15 s on 16 vCPUs (AMD EPYC)."]}}